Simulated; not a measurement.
{"subject": "Diffusion of Mg along the coincidence interface of Ru(0001) with N-terminated TiN(111)", "series": ["Solutes and the host's own atoms diffusing along the coincidence interface of Ru(0001) with N-terminated TiN(111), in which the moving element changes", "Diffusion of Mg along interfaces of Ru (hcp), in which the liner or cap changes"], "method": "Plane-wave PAW r²SCAN, at a cutoff of 510 eV, with no spin–orbit coupling, zero-point energy, tunnelling or entropy. The periodic cell has 187 sites and one defect, 10.8 Å from its images. Its size is fixed, as are the atoms at its second interface, 12.3 Å away through the Ru and 8.9 Å on the other side. The perfect crystal's cell has 96 sites, and meshes that are about as dense. A learned potential proposed the defect's forms and the hops between them, some of several atoms at once, from 4.5 Å into the Ru, where heights are negative, to 1.0 Å beyond the interface. The guest wasn't tried on the sites of the TiN or inside that, where it may lie lower. An optimiser of ours then relaxed on r²SCAN's forces the forms that might be lowest, and the forms and saddles of the lowest routes, aiming at 0.03 eV/Å, on 4 k-points and with a Gaussian smearing of 0.25 eV. Those runs had no spin. It passed by those of the host's hops that the potential, corrected by the case's DFT results, put about 0.3 eV or more under their route's top. Hops in which atoms pass from site to site in a ring round the cell were left out. Each relaxed hop was traced from end to end, in steps that move no atom by more than about 1 Å, so a short one may have no points but its ends and its top. No frequencies were calculated. Each energy is a single point on 27 k-points, with a search for lower electronic states, extrapolated from a smearing of 0.15 eV. There the program solves a few k-points and interpolates to the rest, and the search's trials take a coarser mesh. The other methods are such single points on r²SCAN's deciding structures, on 27 k-points, scaled to their own volume of Ru: PBEsol (480 eV, lengths × 0.9954) and RPBE (480 eV, lengths × 1.0116). Lengths, charges and moments are r²SCAN's. A route is a chain of hops that carries Mg on without end, at least partly along the named direction, and its migration barrier is its highest point over that defect's lowest form. A guest and its vacancy or extra atom travel together, within about half the cell's width, so routes on which they part are left out. Each activation energy counts from the lowest state in its own cell, so where the interface binds the mover it can have a higher one than the crystal and still carry more. An activation energy adds the cost of forming that defect from the lowest state of Mg in the same cell, with the host's atoms taken from or given to the perfect crystal.", "known_errors": "In random cases without a gap, a second search, twice as hard and on another potential, changed the easiest direction's value by 0.03 eV on average (2% of the mean value), and by over 0.1 eV in 4 of 32, and the other direction's by 0.02 eV on average (1% of the mean value), and by over 0.1 eV in 3 of 32. In tests, mostly of metals' grain boundaries, a new search in a cell of about twice the area changed the easiest direction's value by 0.15 eV on average (8% of the mean value), and by over 0.1 eV in 7 of 12, and the other direction's by 0.13 eV on average (6% of the mean value), and by over 0.1 eV in 3 of 11. One ordered boundary or interface at 0 K isn't a real one, which is more disordered and has many routes.", "lab_check": "This sort missed its lab check, of activation energies along wires' interfaces. Differences between liners or caps were off by 0.39 eV, or 128% of their measured size. Real liners and caps are often amorphous, and ours are crystals.", "clean_interface": {"method": "r²SCAN", "surface_cells_of_wire_and_partner": [16, 13], "angle_between_their_shortest_lattice_vectors_deg": 13.9, "wire_strain_percent": 0, "partner_principal_strains_percent": [0.3, 0.3], "wire_thickness_A": 12.3, "partner_thickness_A": 8.9, "wire_atoms_in_a_full_layer": 16, "wire_atoms_added_at_the_interface": 0, "wires_outer_layers": [{"atoms": 16, "spacing_from_the_partners_first_layer_A": 1.81}], "pairs_across_the_interface": {"Ru-N": {"shortest_A": 2.0, "within_2.6_A": {"pairs_per_nm2": 23.7, "mean_A": 2.21}}, "Ru-Ti": {"shortest_A": 2.84, "within_3.67_A": {"pairs_per_nm2": 36.5, "mean_A": 3.27}}}, "work_of_separation_J_m2": 2.63, "work_of_parting_one_layer_within_the_wire_J_m2": 5.77, "found_by": "learned potentials' searches over translations and the number of the wire's atoms, with the lowest forms relaxed in r²SCAN. The orientation and termination were chosen, and the interface was kept sharp."}, "in_the_perfect_crystal": [{"defect": "Mg on a site", "searched": {"PET-MAD": {"starts": 5, "forms": 1}, "r²SCAN": {"forms": 1}}, "forms": [{"form": "A", "Mg": {"neighbours_A": {"Ru": [2.69, 2.69, 2.69, 2.69, 2.69, 2.69, 2.74, 2.74, 2.74, 2.74, 2.74, 2.74]}, "next_atom_beyond_those_A": 3.77, "Voronoi_volume_A3": 14.1, "from_the_nearest_Ru_site_A": 0.0, "Bader_charge_e": 1.6}, "over_the_lowest_form_eV": {"r²SCAN": 0.0}}], "lowest_form_over_the_lowest_state_of_Mg_here_eV": {"r²SCAN": 0.0, "PBEsol": 0.0, "RPBE": 0.0}}, {"defect": "Mg in place of Ru, with one Ru vacancy", "searched": {"PET-MAD": {"starts": 40, "forms": 9, "paths": 32}, "r²SCAN": {"forms": 5, "paths": 3, "further_tops_looked_at": 1}}, "forms": [{"form": "A", "Mg": {"neighbours_A": {"Ru": [2.64, 2.65, 2.68, 2.68, 2.73, 2.73, 2.73, 2.78, 2.79, 2.8, 2.81]}, "next_atom_beyond_those_A": 3.66, "Voronoi_volume_A3": 15.7, "from_the_nearest_Ru_site_A": 0.15, "Bader_charge_e": 1.59}, "emptiest_Ru_site_before_it_was_emptied": {"neighbours_A": {"Ru": [2.64, 2.64, 2.64, 2.64, 2.64, 2.64, 2.7, 2.7, 2.7, 2.7, 2.7, 2.7]}, "next_atom_beyond_those_A": 3.78, "Voronoi_volume_A3": 13.5}, "nearest_atom_to_that_site_now_A": 2.5, "Mg_to_that_A": 2.5, "over_the_lowest_form_eV": {"r²SCAN": 0.0}}, {"form": "B", "Mg": {"neighbours_A": {"Ru": [2.66, 2.66, 2.68, 2.68, 2.69, 2.72, 2.74, 2.74, 2.78, 2.79, 2.87]}, "next_atom_beyond_those_A": 3.66, "Voronoi_volume_A3": 15.6, "from_the_nearest_Ru_site_A": 0.12, "Bader_charge_e": 1.58}, "emptiest_Ru_site_before_it_was_emptied": {"neighbours_A": {"Ru": [2.64, 2.64, 2.64, 2.64, 2.64, 2.64, 2.7, 2.7, 2.7, 2.7, 2.7, 2.7]}, "next_atom_beyond_those_A": 3.78, "Voronoi_volume_A3": 13.5}, "nearest_atom_to_that_site_now_A": 2.59, "Mg_to_that_A": 2.59, "over_the_lowest_form_eV": {"r²SCAN": 0.07}}, {"form": "C", "Mg": {"neighbours_A": {"Ru": [2.69, 2.69, 2.69, 2.69, 2.69, 2.69, 2.73, 2.74, 2.74, 2.74, 2.74, 2.75]}, "next_atom_beyond_those_A": 3.76, "Voronoi_volume_A3": 14.1, "from_the_nearest_Ru_site_A": 0.0, "Bader_charge_e": 1.6}, "emptiest_Ru_site_before_it_was_emptied": {"neighbours_A": {"Ru": [2.64, 2.64, 2.64, 2.64, 2.64, 2.64, 2.7, 2.7, 2.7, 2.7, 2.7, 2.7]}, "next_atom_beyond_those_A": 3.78, "Voronoi_volume_A3": 13.5}, "nearest_atom_to_that_site_now_A": 2.61, "Mg_to_that_A": 4.68, "over_the_lowest_form_eV": {"r²SCAN": 0.22}}], "lowest_form_over_the_lowest_state_of_Mg_here_eV": {"r²SCAN": 2.55, "PBEsol": 2.73, "RPBE": 2.38}, "main_hops": [{"hop": 1, "between_forms": ["B", "B"], "atoms_that_move_A": [["Mg", 2.47]], "Mg_at_the_top": {"neighbours_A": {"Ru": [2.43, 2.48, 2.49, 2.56, 2.89, 2.89, 2.89, 2.89]}, "next_atom_beyond_those_A": 3.48, "Voronoi_volume_A3": 17.4, "Bader_charge_e": 1.58}, "top_over_its_two_ends_eV": {"r²SCAN": [0.76, 0.76]}, "top_over_the_lowest_form_eV": {"r²SCAN": 0.83}}, {"hop": 2, "between_forms": ["B", "B"], "atoms_that_move_A": [["Ru", 2.77]], "Ru_at_the_top": {"neighbours_A": {"Ru": [2.37, 2.45, 2.45, 2.82, 2.82, 2.82, 2.82], "Mg": [2.58]}, "next_atom_beyond_those_A": 3.48, "Voronoi_volume_A3": 16.9, "Bader_charge_e": -0.11}, "top_over_its_two_ends_eV": {"r²SCAN": [2.22, 2.22]}, "top_over_the_lowest_form_eV": {"r²SCAN": 2.3}}, {"hop": 3, "between_forms": ["B", "C"], "atoms_that_move_A": [["Ru", 2.62]], "Ru_at_the_top": {"neighbours_A": {"Ru": [2.4, 2.44, 2.44, 2.53, 2.81, 2.81, 2.83, 2.83]}, "next_atom_beyond_those_A": 3.47, "Voronoi_volume_A3": 16.8, "Bader_charge_e": 0.06}, "top_over_its_two_ends_eV": {"r²SCAN": [2.27, 2.12]}, "top_over_the_lowest_form_eV": {"r²SCAN": 2.34}}], "lowest_route_in_any_direction": {"hops_in_a_repeat": 5, "repeat_A": 2.7, "highest_hop": 3, "migration_barrier_eV": {"r²SCAN": 2.34, "PBEsol": 2.43, "RPBE": 2.16}}}, {"defect": "Mg as an interstitial, or on a site beside an interstitial Ru atom", "not_calculated": "The learned potential put this defect's forms, and any routes that it found, over 1 eV above another's."}], "at_the_interface": [{"defect": "Mg on a site", "searched": {"PET-MAD": {"starts": 28, "forms": 12}, "r²SCAN": {"forms": 1}}, "forms": [{"form": "A", "Mg": {"height_A": -0.58, "neighbours_A": {"N": [2.14, 2.16, 2.41]}, "next_atom_beyond_those_A": 2.72, "Voronoi_volume_A3": 12.9, "from_the_nearest_Ru_site_A": 0.31, "Bader_charge_e": 1.66}, "over_the_lowest_form_eV": {"r²SCAN": 0.0}}], "lowest_form_over_the_lowest_state_of_Mg_here_eV": {"r²SCAN": 0.0, "PBEsol": 0.0, "RPBE": 0.0}}, {"defect": "Mg in place of Ru, with one Ru vacancy", "searched": {"PET-MAD": {"starts": 288, "forms": 263, "paths": 196}, "r²SCAN": {"forms": 16, "paths": 12, "further_tops_looked_at": 2}}, "forms": [{"form": "A", "Mg": {"height_A": -0.59, "neighbours_A": {"N": [2.08, 2.24, 2.41]}, "next_atom_beyond_those_A": 2.72, "Voronoi_volume_A3": 13.8, "from_the_nearest_Ru_site_A": 0.33, "Bader_charge_e": 1.66}, "emptiest_Ru_site_before_it_was_emptied": {"height_A": -0.82, "neighbours_A": {"N": [2.2, 2.25]}, "next_atom_beyond_those_A": 2.6, "Voronoi_volume_A3": 12.6}, "nearest_atom_to_that_site_now_A": 2.25, "Mg_to_that_A": 2.6, "over_the_lowest_form_eV": {"r²SCAN": 0.0}}, {"form": "B", "Mg": {"height_A": -0.62, "neighbours_A": {"N": [2.13, 2.15]}, "next_atom_beyond_those_A": 2.62, "Voronoi_volume_A3": 13.7, "from_the_nearest_Ru_site_A": 0.22, "Bader_charge_e": 1.65}, "emptiest_Ru_site_before_it_was_emptied": {"height_A": -0.82, "neighbours_A": {"N": [2.2, 2.25]}, "next_atom_beyond_those_A": 2.6, "Voronoi_volume_A3": 12.6}, "nearest_atom_to_that_site_now_A": 2.31, "Mg_to_that_A": 2.78, "over_the_lowest_form_eV": {"r²SCAN": 0.02}}, {"form": "C", "Mg": {"height_A": -0.58, "neighbours_A": {"N": [2.15, 2.15]}, "next_atom_beyond_those_A": 2.43, "Voronoi_volume_A3": 12.9, "from_the_nearest_Ru_site_A": 0.31, "Bader_charge_e": 1.66}, "emptiest_Ru_site_before_it_was_emptied": {"height_A": -0.88, "neighbours_A": {"N": [2.43, 2.43, 2.43], "Ru": [2.6, 2.6, 2.6, 2.66, 2.66, 2.66, 2.74, 2.74, 2.74], "Ti": [2.84]}, "next_atom_beyond_those_A": 3.78, "Voronoi_volume_A3": 12.4}, "nearest_atom_to_that_site_now_A": 2.4, "Mg_to_that_A": 4.63, "over_the_lowest_form_eV": {"r²SCAN": 0.05}}, {"form": "D", "Mg": {"height_A": -0.63, "neighbours_A": {"N": [2.09, 2.13]}, "next_atom_beyond_those_A": 2.66, "Voronoi_volume_A3": 14.3, "from_the_nearest_Ru_site_A": 0.49, "Bader_charge_e": 1.65}, "emptiest_Ru_site_before_it_was_emptied": {"height_A": -0.88, "neighbours_A": {"N": [2.43, 2.43, 2.43], "Ru": [2.6, 2.6, 2.6, 2.66, 2.66, 2.66, 2.74, 2.74, 2.74], "Ti": [2.84]}, "next_atom_beyond_those_A": 3.78, "Voronoi_volume_A3": 12.4}, "nearest_atom_to_that_site_now_A": 2.35, "Mg_to_that_A": 2.35, "over_the_lowest_form_eV": {"r²SCAN": 0.46}}, {"form": "E", "Mg": {"height_A": -0.65, "neighbours_A": {"N": [2.05, 2.32, 2.5], "Ru": [2.62, 2.71, 2.72]}, "next_atom_beyond_those_A": 2.75, "Voronoi_volume_A3": 14.1, "from_the_nearest_Ru_site_A": 0.54, "Bader_charge_e": 1.65}, "emptiest_Ru_site_before_it_was_emptied": {"height_A": -0.91, "neighbours_A": {"N": [2.09]}, "next_atom_beyond_those_A": 2.56, "Voronoi_volume_A3": 12.6}, "nearest_atom_to_that_site_now_A": 2.09, "Mg_to_that_A": 2.28, "over_the_lowest_form_eV": {"r²SCAN": 0.77}}, {"form": "F", "Mg": {"height_A": -0.71, "neighbours_A": {"N": [2.02, 2.31]}, "next_atom_beyond_those_A": 2.65, "Voronoi_volume_A3": 14.2, "from_the_nearest_Ru_site_A": 0.26, "Bader_charge_e": 1.64}, "emptiest_Ru_site_before_it_was_emptied": {"height_A": -0.93, "neighbours_A": {"N": [2.1]}, "next_atom_beyond_those_A": 2.55, "Voronoi_volume_A3": 12.7}, "nearest_atom_to_that_site_now_A": 2.09, "Mg_to_that_A": 2.6, "over_the_lowest_form_eV": {"r²SCAN": 0.78}}], "lowest_form_over_the_lowest_state_of_Mg_here_eV": {"r²SCAN": 0.87, "PBEsol": 1.17, "RPBE": 0.73}, "main_hops": [{"hop": 1, "between_forms": ["F", "E"], "atoms_that_move_A": [["Mg", 2.16]], "Mg_at_the_top": {"height_A": -0.63, "neighbours_A": {"N": [1.99, 2.3, 2.63], "Ru": [2.49, 2.56, 2.6]}, "next_atom_beyond_those_A": 2.89, "Voronoi_volume_A3": 15.2, "Bader_charge_e": 1.65}, "top_over_its_two_ends_eV": {"r²SCAN": [0.29, 0.3]}, "top_over_the_lowest_form_eV": {"r²SCAN": 1.07}}, {"hop": 2, "between_forms": ["D", "F"], "atoms_that_move_A": [["Ru", 2.77]], "Ru_at_the_top": {"height_A": -0.92, "neighbours_A": {"N": [1.94]}, "next_atom_beyond_those_A": 2.34, "Voronoi_volume_A3": 15.6, "Bader_charge_e": 0.2, "moment_muB": 0.85}, "top_over_its_two_ends_eV": {"r²SCAN": [2.17, 1.85]}, "top_over_the_lowest_form_eV": {"r²SCAN": 2.63}}], "lowest_route_along_[2-1-10]": {"hops_in_a_repeat": 23, "repeat_A": {"[2-1-10]": 5.41, "[01-10]": 9.37}, "highest_hop": 2, "migration_barrier_eV": {"r²SCAN": 2.63, "PBEsol": 2.94, "RPBE": 2.45}}, "lowest_route_along_[01-10]": {"hops_in_a_repeat": 23, "repeat_A": {"[2-1-10]": 5.41, "[01-10]": 9.37}, "highest_hop": 2, "migration_barrier_eV": {"r²SCAN": 2.63, "PBEsol": 2.94, "RPBE": 2.45}}}, {"defect": "Mg as an interstitial, or on a site beside an interstitial Ru atom", "not_calculated": "The learned potential put this defect's forms, and any routes that it found, over 1 eV above another's."}], "result": {"in the perfect crystal": {"carried_in_r²SCAN_by": "Mg in place of Ru, with one Ru vacancy", "activation_energy_eV": {"r²SCAN": 4.9, "PBEsol": 5.16, "RPBE": 4.54}}, "along [2-1-10]": {"carried_in_r²SCAN_by": "Mg in place of Ru, with one Ru vacancy", "activation_energy_eV": {"r²SCAN": 3.5, "PBEsol": 4.11, "RPBE": 3.18}}, "along [01-10]": {"carried_in_r²SCAN_by": "Mg in place of Ru, with one Ru vacancy", "activation_energy_eV": {"r²SCAN": 3.5, "PBEsol": 4.11, "RPBE": 3.18}}, "segregation_energy_eV_negative_if_bound": {"r²SCAN": -2.14, "PBEsol": -2.18, "RPBE": -1.99}, "easiest_top_over_the_lowest_state_in_the_perfect_crystal_eV": {"r²SCAN": 1.36, "PBEsol": 1.93, "RPBE": 1.19}, "easiest_direction_less_the_perfect_crystal_eV": {"r²SCAN": -1.39, "PBEsol": -1.05, "RPBE": -1.36}, "agreement": "The methods agree on the sign. In r²SCAN, PBEsol and RPBE the activation energy is lower along the interface. They span 0.34 eV, or 24% of the largest.", "with_the_segregation_energy_counted": {"about": "That difference plus the segregation energy is the change in the activation energy of the flux of Mg, while it's dilute and in equilibrium with the perfect crystal. A strongly bound one soon fills its sites, and then gains less.", "easiest_direction_less_the_perfect_crystal_eV": {"r²SCAN": -3.54, "PBEsol": -3.23, "RPBE": -3.35}, "agreement": "The methods agree on the sign. In r²SCAN, PBEsol and RPBE that flux has a lower activation energy along the interface. They span 0.31 eV, or 9% of the largest."}, "log10_rates": {"about": "The common logarithm of (kT/h) exp(−E/kT), per second, with that activation energy as E. The prefactor is assumed, and entropies and correlation are left out, so it may be off by a few powers of ten.", "at_100_C": {"easiest direction": {"r²SCAN": -34.4, "PBEsol": -42.6, "RPBE": -30.1, "spread": 12.5}, "perfect crystal": {"r²SCAN": -53.3, "PBEsol": -56.8, "RPBE": -48.4, "spread": 8.4}}, "at_400_C": {"easiest direction": {"r²SCAN": -13.1, "PBEsol": -17.6, "RPBE": -10.7, "spread": 6.9}, "perfect crystal": {"r²SCAN": -23.5, "PBEsol": -25.5, "RPBE": -20.8, "spread": 4.7}}}}, "structures": {"of": "Mg in place of Ru, with one Ru vacancy, at the interface, relaxed in r²SCAN", "cell_A": [[10.8172, 0.0, 0.0], [-5.4086, 9.368, 0.0], [0.0, 0.0, 21.232]], "interface_at_z_A": 10.62, "symbols": "Ti Ti Ti Ti Ti Ti Ti Ti Ti Ti Ti Ti Ti N N N N N N N N N N N N N Ru Ru Ru Ru Ru Ru Ru Ru Ru Ru Ru Ru Ru Ru Ru Ru N N N N N N N N N N N N N Ti Ti Ti Ti Ti Ti Ti Ti Ti Ti Ti Ti Ti N N N N N N N N N N N N N Ti Ti Ti Ti Ti Ti Ti Ti Ti Ti Ti Ti Ti N N N N N N N N N N N N N Ru Ru Ru Ru Ru Ru Ru Ru Ru Ru Ru Ru Ru Ru Ru Ru Ru Ru Ru Ru Ru Ru Ru Ru Ru Ru Ru Ru Ru Ru Ru Ru Ru Ru Ru Ru Ru Ru Ru Ru Ru Ru Ru Ru Ru Ru Ru Ru Ru Ru Ru Ru Ru Ru Ru Ru Ru Ru Ru Ru Ru Ru Ru Ru Ru Ru Ru Ru Ru Ru Ru Ru Ru Ru Ru Ru Ru Ru Mg", "lowest_form_A": [[7.05, 2.64, 17.57], [9.14, 0.45, 17.53], [-0.86, 3.33, 17.61], [5.87, 7.68, 17.61], [1.25, 1.21, 17.66], [2.05, 4.12, 17.53], [-2.89, 5.52, 17.57], [-2.04, 8.42, 17.53], [4.15, 1.97, 17.61], [5.0, 4.84, 17.57], [-0.01, 6.27, 17.53], [0.85, 9.13, 17.53], [2.9, 6.96, 17.53], [8.69, 2.13, 18.5], [5.36, 9.35, 18.65], [0.83, 2.95, 18.65], [-3.27, 7.19, 18.5], [2.96, 0.7, 18.65], [3.74, 3.67, 18.5], [-1.24, 5.04, 18.5], [-0.4, 7.94, 18.65], [5.81, 1.44, 18.5], [6.66, 4.33, 18.43], [1.65, 5.78, 18.65], [2.5, 8.64, 18.65], [4.58, 6.51, 18.5], [-4.25, 8.99, 20.37], [-0.08, 2.08, 20.37], [-1.44, 4.42, 20.41], [-2.9, 6.71, 20.42], [-1.46, 8.97, 20.31], [2.67, 1.92, 20.37], [1.29, 4.35, 20.31], [-0.12, 6.71, 20.39], [1.29, 9.0, 20.39], [5.38, 1.93, 20.41], [3.97, 4.24, 20.42], [2.57, 6.64, 20.39], [3.92, 9.04, 20.31], [8.09, 2.05, 20.42], [6.66, 4.33, 20.43], [5.22, 6.63, 20.41], [-3.34, 7.21, 11.54], [-1.23, 5.05, 11.47], [-0.41, 7.94, 11.47], [0.81, 2.9, 11.6], [1.63, 5.79, 11.46], [2.46, 8.63, 11.49], [2.88, 0.69, 11.63], [3.69, 3.58, 11.58], [4.53, 6.48, 11.48], [10.77, 0.03, 11.62], [5.78, 1.46, 11.48], [6.57, 4.34, 11.44], [8.63, 2.16, 11.44], [6.21, 5.99, 12.46], [8.3, 3.92, 12.45], [-1.69, 6.74, 12.51], [-0.46, 1.72, 12.51], [0.4, 4.6, 12.54], [1.24, 7.45, 12.58], [-3.8, 8.88, 12.5], [2.46, 2.37, 12.51], [3.28, 5.26, 12.54], [4.11, 8.17, 12.54], [4.57, 0.23, 12.54], [5.36, 3.1, 12.56], [7.47, 0.97, 12.55], [-2.93, 5.53, 13.8], [-0.87, 3.37, 13.82], [-0.02, 6.25, 13.82], [1.22, 1.2, 13.88], [2.06, 4.09, 13.86], [2.9, 6.97, 13.83], [-2.1, 8.41, 13.85], [4.13, 1.92, 13.86], [4.97, 4.82, 13.82], [5.81, 7.69, 13.85], [0.8, 9.14, 13.83], [7.04, 2.65, 13.82], [9.13, 0.48, 13.84], [6.64, 4.32, 15.0], [8.7, 2.17, 15.03], [-1.24, 5.05, 15.03], [5.38, 9.38, 15.07], [0.81, 2.89, 15.06], [1.65, 5.79, 15.04], [-3.34, 7.21, 15.04], [2.9, 0.73, 15.07], [3.71, 3.61, 15.06], [4.55, 6.51, 15.03], [-0.42, 7.91, 15.04], [5.8, 1.42, 15.04], [2.46, 8.65, 15.04], [8.31, 3.85, 16.21], [-0.42, 1.69, 16.28], [0.41, 4.57, 16.25], [-3.76, 8.9, 16.28], [2.48, 2.39, 16.29], [3.31, 5.29, 16.24], [-1.67, 6.74, 16.23], [4.56, 0.24, 16.26], [5.39, 3.13, 16.22], [6.23, 6.02, 16.21], [1.24, 7.45, 16.26], [7.48, 0.96, 16.24], [4.15, 8.18, 16.25], [-0.1, 0.44, 1.21], [-1.43, 2.78, 1.24], [-2.8, 5.11, 1.26], [-4.17, 7.46, 1.24], [2.6, 0.42, 1.21], [1.27, 2.77, 1.21], [-0.08, 5.11, 1.23], [-1.45, 7.46, 1.21], [5.31, 0.42, 1.22], [3.96, 2.75, 1.24], [2.61, 5.11, 1.22], [1.26, 7.46, 1.21], [8.02, 0.43, 1.21], [6.68, 2.78, 1.26], [5.32, 5.11, 1.25], [3.96, 7.47, 1.23], [3.97, 9.02, 3.34], [8.04, 2.0, 3.38], [6.68, 4.33, 3.37], [5.32, 6.67, 3.37], [-4.14, 9.02, 3.35], [-0.08, 2.0, 3.36], [-1.44, 4.34, 3.37], [-2.79, 6.67, 3.36], [-1.44, 9.01, 3.34], [2.63, 1.98, 3.35], [1.28, 4.33, 3.34], [-0.08, 6.68, 3.36], [1.27, 9.02, 3.36], [5.34, 1.98, 3.36], [3.98, 4.32, 3.37], [2.62, 6.67, 3.35], [8.04, 0.42, 5.51], [6.69, 2.78, 5.54], [5.34, 5.11, 5.52], [3.99, 7.45, 5.52], [-0.07, 0.42, 5.49], [-1.42, 2.77, 5.51], [-2.77, 5.11, 5.52], [-4.12, 7.46, 5.5], [2.64, 0.44, 5.5], [1.28, 2.77, 5.5], [-0.08, 5.11, 5.53], [-1.42, 7.46, 5.51], [5.34, 0.43, 5.52], [3.98, 2.77, 5.5], [2.64, 5.12, 5.52], [1.28, 7.46, 5.53], [4.0, 9.02, 7.61], [8.06, 2.02, 7.64], [6.71, 4.34, 7.63], [5.36, 6.65, 7.67], [-4.11, 9.02, 7.6], [-0.05, 1.98, 7.6], [-1.45, 4.34, 7.66], [-2.76, 6.64, 7.63], [-1.41, 9.03, 7.61], [2.65, 2.0, 7.6], [1.29, 4.34, 7.61], [-0.06, 6.67, 7.66], [1.29, 9.03, 7.67], [5.36, 1.99, 7.65], [4.02, 4.34, 7.66], [2.64, 6.68, 7.65], [8.09, 0.32, 9.72], [5.32, 5.19, 9.84], [4.04, 7.44, 9.69], [-0.03, 0.36, 9.65], [-1.32, 2.7, 9.73], [-4.01, 7.46, 9.67], [2.68, 0.49, 9.66], [1.25, 2.78, 9.64], [-0.12, 5.1, 9.74], [-1.35, 7.53, 9.68], [5.34, 0.43, 9.74], [3.9, 2.86, 9.71], [2.58, 5.15, 9.68], [1.29, 7.46, 9.73], [6.8, 2.83, 10.02]], "top_of_the_easiest_route_A": [[7.05, 2.64, 17.57], [9.14, 0.45, 17.53], [-0.86, 3.33, 17.61], [5.87, 7.68, 17.61], [1.25, 1.21, 17.66], [2.05, 4.12, 17.53], [-2.89, 5.52, 17.57], [-2.04, 8.42, 17.53], [4.15, 1.97, 17.61], [5.0, 4.84, 17.57], [-0.01, 6.27, 17.53], [0.85, 9.13, 17.53], [2.9, 6.96, 17.53], [8.69, 2.13, 18.5], [5.36, 9.35, 18.65], [0.83, 2.95, 18.65], [-3.27, 7.19, 18.5], [2.96, 0.7, 18.65], [3.74, 3.67, 18.5], [-1.24, 5.04, 18.5], [-0.4, 7.94, 18.65], [5.81, 1.44, 18.5], [6.66, 4.33, 18.43], [1.65, 5.78, 18.65], [2.5, 8.64, 18.65], [4.58, 6.51, 18.5], [-4.25, 8.99, 20.37], [-0.08, 2.08, 20.37], [-1.44, 4.42, 20.41], [-2.9, 6.71, 20.42], [-1.46, 8.97, 20.31], [2.67, 1.92, 20.37], [1.29, 4.35, 20.31], [-0.12, 6.71, 20.39], [1.29, 9.0, 20.39], [5.38, 1.93, 20.41], [3.97, 4.24, 20.42], [2.57, 6.64, 20.39], [3.92, 9.04, 20.31], [8.09, 2.05, 20.42], [6.66, 4.33, 20.43], [5.22, 6.63, 20.41], [-3.32, 7.23, 11.6], [-1.2, 5.09, 11.54], [-0.41, 7.95, 11.5], [0.89, 2.91, 11.63], [1.76, 5.78, 11.6], [2.6, 8.64, 11.46], [2.93, 0.7, 11.63], [3.78, 3.6, 11.54], [4.6, 6.47, 11.54], [10.78, -0.02, 11.6], [5.88, 1.42, 11.47], [6.68, 4.33, 11.37], [8.79, 2.15, 11.57], [6.26, 6.01, 12.5], [8.38, 3.87, 12.47], [-1.64, 6.77, 12.55], [-0.36, 1.7, 12.51], [0.46, 4.6, 12.54], [1.27, 7.48, 12.48], [-3.77, 8.9, 12.51], [2.55, 2.4, 12.49], [3.39, 5.26, 12.52], [4.17, 8.17, 12.69], [4.61, 0.23, 12.56], [5.47, 3.07, 12.51], [7.55, 0.94, 12.54], [-2.89, 5.52, 13.83], [-0.82, 3.37, 13.85], [0.02, 6.26, 13.83], [1.26, 1.21, 13.89], [2.1, 4.09, 13.87], [2.93, 6.97, 13.85], [-2.06, 8.42, 13.86], [4.19, 1.93, 13.84], [5.03, 4.8, 13.83], [5.86, 7.68, 13.87], [0.86, 9.13, 13.82], [7.09, 2.65, 13.81], [9.18, 0.48, 13.87], [6.68, 4.32, 15.01], [8.75, 2.15, 15.03], [-1.22, 5.05, 15.04], [5.43, 9.37, 15.09], [0.84, 2.89, 15.08], [1.69, 5.81, 15.04], [-3.32, 7.22, 15.04], [2.93, 0.73, 15.07], [3.76, 3.61, 15.05], [4.59, 6.5, 15.06], [-0.38, 7.92, 15.04], [5.83, 1.43, 15.04], [2.48, 8.65, 15.05], [8.34, 3.85, 16.22], [-0.39, 1.69, 16.29], [0.43, 4.57, 16.25], [-3.74, 8.9, 16.29], [2.5, 2.4, 16.29], [3.33, 5.29, 16.24], [-1.65, 6.74, 16.24], [4.59, 0.24, 16.26], [5.42, 3.12, 16.22], [6.26, 6.01, 16.22], [1.25, 7.45, 16.27], [7.5, 0.96, 16.24], [4.17, 8.17, 16.26], [-0.11, 0.44, 1.21], [-1.45, 2.78, 1.23], [-2.82, 5.12, 1.24], [-4.18, 7.47, 1.24], [2.58, 0.42, 1.21], [1.25, 2.77, 1.21], [-0.09, 5.11, 1.22], [-1.47, 7.46, 1.21], [5.29, 0.42, 1.22], [3.94, 2.75, 1.24], [2.59, 5.11, 1.22], [1.24, 7.45, 1.21], [8.01, 0.43, 1.2], [6.65, 2.78, 1.25], [5.3, 5.11, 1.25], [3.94, 7.47, 1.23], [3.93, 9.03, 3.34], [7.99, 1.99, 3.34], [6.63, 4.33, 3.35], [5.28, 6.67, 3.36], [-4.18, 9.02, 3.37], [-0.11, 2.0, 3.35], [-1.48, 4.34, 3.34], [-2.83, 6.68, 3.34], [-1.47, 9.01, 3.35], [2.59, 1.99, 3.37], [1.23, 4.33, 3.35], [-0.12, 6.67, 3.35], [1.23, 9.02, 3.35], [5.29, 1.99, 3.36], [3.94, 4.33, 3.36], [2.59, 6.68, 3.35], [7.97, 0.42, 5.51], [6.61, 2.78, 5.5], [5.26, 5.13, 5.52], [3.96, 7.48, 5.48], [-0.13, 0.44, 5.5], [-1.49, 2.75, 5.47], [-2.85, 5.12, 5.48], [-4.18, 7.46, 5.5], [2.58, 0.44, 5.51], [1.22, 2.78, 5.49], [-0.14, 5.1, 5.5], [-1.47, 7.46, 5.5], [5.28, 0.42, 5.53], [3.91, 2.79, 5.52], [2.58, 5.12, 5.5], [1.22, 7.46, 5.51], [3.9, 9.02, 7.62], [7.93, 1.99, 7.6], [6.58, 4.34, 7.65], [5.26, 6.68, 7.67], [-4.18, 9.01, 7.6], [-0.14, 2.0, 7.58], [-1.56, 4.28, 7.57], [-2.81, 6.66, 7.6], [-1.49, 9.01, 7.61], [2.55, 2.01, 7.62], [1.21, 4.36, 7.62], [-0.12, 6.66, 7.63], [1.2, 8.97, 7.68], [5.27, 2.0, 7.62], [3.89, 4.39, 7.68], [2.6, 6.68, 7.54], [7.88, 0.44, 9.73], [6.54, 2.77, 9.73], [5.26, 5.2, 9.88], [-0.04, 0.43, 9.65], [-1.57, 2.62, 9.66], [-2.91, 5.03, 9.69], [-3.95, 7.47, 9.69], [2.6, 0.48, 9.66], [1.13, 2.8, 9.66], [-0.43, 4.95, 9.67], [-1.3, 7.5, 9.71], [5.23, 0.52, 9.7], [3.86, 2.84, 9.68], [1.6, 6.12, 9.7], [3.86, 7.55, 9.97]]}, "run_times": ["search for forms and paths on the learned potential PET-MAD, 14 runs (95 to 187 atoms): 2 to 3,198 s each on 8 vCPUs (AMD EPYC, Intel Xeon).", "search for forms and paths on the learned potential PET-MAD, 2 runs (186 to 188 atoms): 5,699 to 9,003 s each on 16 vCPUs (AMD EPYC, Intel Xeon).", "force constants on the learned potential PET-MAD, from which DFT's optimiser starts, 9 runs (186 to 187 atoms): 57 to 260 s each on 8 vCPUs (AMD EPYC, Intel Xeon).", "r²SCAN relaxations of forms, paths and saddles in the DFT code, 11 runs (186 to 187 atoms): 22 to 215 s each on one H100.", "r²SCAN single point, with a search for lower electronic states, in the DFT code, 9 runs (186 to 187 atoms): 51 to 65 s each on one H100.", "PBEsol stresses of the perfect crystal, for its lattice, in the DFT code (2 atoms): 13 s on 16 vCPUs (AMD EPYC).", "PBEsol single point, with a search for lower electronic states, in the DFT code, 4 runs (186 to 187 atoms): 33 to 39 s each on one H100.", "RPBE stresses of the perfect crystal, for its lattice, in the DFT code (2 atoms): 13 s on 16 vCPUs (AMD EPYC).", "RPBE single point, with a search for lower electronic states, in the DFT code, 4 runs (186 to 187 atoms): 32 to 44 s each on one H100.", "r²SCAN single point, with a search for lower electronic states, in the DFT code (187 atoms): 47 s on one H200.", "PBEsol single point, with a search for lower electronic states, in the DFT code (187 atoms): 29 s on one H200.", "RPBE single point, with a search for lower electronic states, in the DFT code (187 atoms): 29 s on one H200.", "r²SCAN relaxations of forms, paths and saddles in the DFT code, 8 runs (95 to 96 atoms): 231 to 819 s each on 8 vCPUs (AMD EPYC, AMD EPYC 9755, Intel Xeon, Intel Xeon 6975P-C).", "r²SCAN single point, with a search for lower electronic states, in the DFT code, 8 runs (95 to 96 atoms): 584 to 1,792 s each on 8 vCPUs (AMD EPYC, AMD EPYC 9755).", "PBEsol single point, with a search for lower electronic states, in the DFT code, 5 runs (95 to 96 atoms): 355 to 722 s each on 8 vCPUs (AMD EPYC, AMD EPYC 9755).", "RPBE single point, with a search for lower electronic states, in the DFT code, 5 runs (95 to 96 atoms): 338 to 680 s each on 8 vCPUs (AMD EPYC, AMD EPYC 9755, Intel Xeon)."]}